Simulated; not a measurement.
{"formula": "FeInO3", "space_group": "Pnma", "property": "orbital make-up of the electronic states", "method": {"name": "r²SCAN+U (U = 2.5 eV on Fe), with Löwdin's projections of the states", "program": "our DFT code", "known_error": "In our tests on eleven compounds of Cr to Ni, VASP's U, which acts on other orbitals than our DFT code's, gave the d states 1 to 9 points more of the valence edge, in one made the lowest empty state another band's, and moved the d states' centre up by up to 0.4 eV and the anion's p down by up to 0.6 in the five where those were compared, while another choice of orbitals often changes a share by 10 to 60% of itself."}, "notes": ["Our DFT code projects the states on free atoms' orbitals, made orthogonal by Löwdin's method, and our own script averages over energy, so counts and shares are approximate.", "A shell's centre is the mean energy of the middle 80% of its filled states, over all its element's atoms, and its marks are the means around their 10% and 90% points. Its count includes its share of the bonds, so a formally empty shell has one too.", "What a shell has below the lowest energy that is counted, as in the 2s bands of N, O and F, is left out, so its count can be short.", "Energies are from the valence-band top, and states are counted down to −12 eV, or −17 for In 5s. A shell may have gaps between its marks, so its centre is a mean and needn't be a level. Weight in a distant band can pull a mark far out, and the centre too.", "The U lowers the filled states of the shell that it acts on and raises the empty ones, so these figures depend on its size.", "The shares of the highest filled and the lowest empty state are means over any states that are degenerate with them. Those within 0.3 eV can differ, since a flatter band nearby can outweigh that state.", "The rest of the states lies in shells that aren't named, such as most elements' outer s, or in no orbital, as between the atoms. Most metals' empty p shells aren't projected on, so their neighbours' counts and shares take in part of that weight.", "These states are calculated without spin–orbit coupling, which would split In 5p.", "The remaining notes are on the crystal's structure and ground state.", "In our tests on oxides, the gap in r²SCAN with a U missed measured ones by 0.5 eV on average, and was about as often too wide as too narrow.", "r²SCAN+U can choose the wrong magnetic order, or give one to a crystal that really has none."], "values": {"filled_shells": {"Fe 3d": {"electrons_per_atom": 5.6, "centre_eV": -5.68, "lower_mark_eV": -6.9, "upper_mark_eV": -1.7}, "In 5s": {"electrons_per_atom": 0.6, "centre_eV": -5.25, "lower_mark_eV": -7.1, "upper_mark_eV": -3.3}, "In 5p": {"electrons_per_atom": 0.7, "centre_eV": -3.65, "lower_mark_eV": -6.0, "upper_mark_eV": -1.9}, "O 2p": {"electrons_per_atom": 5.0, "centre_eV": -2.76, "lower_mark_eV": -5.7, "upper_mark_eV": -0.8}}, "shares_within_0.3_eV_of_the_valence_band_top_percent": {"O 2p": 77, "Fe 3d": 18, "In 5p": 1, "the rest": 3}, "shares_within_0.3_eV_of_the_conduction_band_bottom_percent": {"In 5s": 40, "O 2p": 15, "Fe 3d": 9, "In 5p": 3, "the rest": 33}, "shares_of_the_highest_filled_state_percent": {"O 2p": 79, "Fe 3d": 17, "the rest": 3}, "shares_of_the_lowest_empty_state_percent": {"In 5s": 44, "O 2p": 12, "Fe 3d": 3, "In 5p": 1, "the rest": 39}}, "structure": {"cell": {"a": 5.408, "b": 7.745, "c": 5.181}, "sites": [["Fe", "4a", 0, 0, 0], ["In", "4c", 0.0618, 0.25, 0.4769], ["O", "4c", 0.4368, 0.25, 0.6313], ["O", "8d", 0.1954, 0.5704, 0.6922]], "relaxed_in": "r²SCAN+U (U = 2.5 eV on Fe)", "starting_structure": "a calculated one from the Alexandria database"}, "ground_state": {"method": "r²SCAN+U", "program": "our DFT code", "energy_above_hull_meV_per_atom": 59, "magnetic_order": "antiferromagnetic"}, "notes_on_the_results": {"notes": ["The remaining notes are on the crystal's structure and ground state.", "Another structure of this formula, a measured one (COD 2009424) in space group P6_3/mmc, lies 47 meV per atom below the crystal."]}, "run_times": {"this_property": ["Our DFT code, r²SCAN+U single point with density of states (20 atoms, 100 k-points, 770-point k-mesh for the density of states, spin-polarised): 76 s on 16 vCPUs (Intel Xeon)."]}}